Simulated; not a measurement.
{"formula": "FeV3O8", "space_group": "C2", "property": "electric field gradients and quadrupole couplings", "method": {"name": "r²SCAN+U (U = 2.5 eV on Fe and 1 eV on V)", "program": "dft", "known_error": "In our tests on 74 crystals, none a known magnet or with a U, 83 quadrupole couplings lay typically 10% from the measured ones, but small ones can be far off, and in four salts with nearly degenerate d orbitals Fe's Mössbauer splittings were mostly 1.6 to 3 times too large."}, "notes": ["The gradients are for atoms at rest. Vzz is the tensor's principal value of largest size. A coupling is the size of eQVzz/h, for the isotope's tabulated quadrupole moment Q (Stone, IAEA, INDC(NDS)-0833, 2021). A site's number counts its element's sites in the structure's order.", "The gradients are those of the magnetic state, whose order, uneven filling of the orbitals or slight distortion can give a site a gradient or an asymmetry that the structure's symmetry forbids. Where it makes a site's atoms differ, the largest is given. An NQR line leaves out the hyperfine field of that order, which would split it.", "The remaining notes are on the crystal's structure and ground state.", "In our tests on oxides, the gap in r²SCAN with a U missed measured ones by 0.5 eV on average, and was about as often too wide as too narrow.", "r²SCAN+U can choose the wrong magnetic order, or give one to a crystal that really has none."], "caution": "The crystal's structure or ground state is in some doubt; see the notes after the results.", "structure": {"cell": {"a": 8.136, "b": 8.177, "c": 8.127, "beta": 90.16}, "sites": [["Fe", "2a", 0, 0, 0], ["V", "2b", 0, 0.5248, 0.5], ["V", "4c", 0.2375, 0.2617, 0.7523], ["O", "4c", 0.1032, 0.131, 0.8444], ["O", "4c", 0.1274, 0.6525, 0.3668], ["O", "4c", 0.1306, 0.3957, 0.6292], ["O", "4c", 0.1563, 0.8681, 0.1021]], "relaxed_in": "r²SCAN+U (U = 2.5 eV on Fe and 1 eV on V)", "starting_structure": "a calculated one from the Alexandria database"}, "values": {"sites": {"Fe": {"Vzz_1e21_V_per_m2": 0.53, "asymmetry": 0.05}, "V1": {"Vzz_1e21_V_per_m2": -0.51, "asymmetry": 0.06, "Vzz_axis": "along c", "isotope": "51V", "quadrupole_coupling_size_MHz": 0.644, "highest_NQR_line_MHz": 0.138}, "V2": {"Vzz_1e21_V_per_m2": -0.38, "asymmetry": 0.31, "Vzz_axis": "at 31° to its shortest bond (to O)", "isotope": "51V", "quadrupole_coupling_size_MHz": 0.474, "highest_NQR_line_MHz": 0.1}, "O1": {"Vzz_1e21_V_per_m2": 4.23, "asymmetry": 0.12, "isotope": "17O", "quadrupole_coupling_size_MHz": 2.62, "highest_NQR_line_MHz": 0.782}, "O2": {"Vzz_1e21_V_per_m2": 3.68, "asymmetry": 0.03, "isotope": "17O", "quadrupole_coupling_size_MHz": 2.28, "highest_NQR_line_MHz": 0.684}, "O3": {"Vzz_1e21_V_per_m2": 3.72, "asymmetry": 0.03, "isotope": "17O", "quadrupole_coupling_size_MHz": 2.3, "highest_NQR_line_MHz": 0.691}, "O4": {"Vzz_1e21_V_per_m2": 4.26, "asymmetry": 0.03, "isotope": "17O", "quadrupole_coupling_size_MHz": 2.64, "highest_NQR_line_MHz": 0.792}}}, "ground_state": {"method": "r²SCAN+U", "program": "dft", "energy_above_hull_meV_per_atom": 91, "magnetic_order": "ferrimagnetic"}, "notes_on_the_results": {"notes": ["By Löwdin's projections, V1's d orbitals hold 3.22 electrons, and dxy + dx²−y² − (dxz + dyz)/2 − dz² is −0.01, with z along the axis of Vzz; V2's d orbitals hold 3.22 electrons, and dxy + dx²−y² − (dxz + dyz)/2 − dz² is −0.01, with z along the axis of Vzz. These counts move charge from anions to cations, so they compare only between sites with like neighbours, and to about 0.03 electron. A positive imbalance makes Vzz more positive, but uneven p orbitals, which aren't counted, often outweigh it.", "The remaining notes are on the crystal's structure and ground state.", "The crystal's relaxation began in space group P1 with 12 atoms in the primitive cell, and ended within 0.03 Å of the higher symmetry of space group C2.", "Another structure of this formula, one from Alexandria in space group P-1, lies 73 meV per atom below the crystal.", "The electrons with a U may settle in several states, and this is the lowest that a search found in this cell."]}, "run_times": {"this_property": ["r²SCAN+U single point with electric field gradients (12 atoms, 150 k-points, spin-polarised): 53 s on 16 vCPUs (AMD EPYC).", "r²SCAN+U single point (12 atoms, 150 k-points, spin-polarised): 50 s on 16 vCPUs (AMD EPYC).", "Together these used 27 vCPU-minutes."]}}